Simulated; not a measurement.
{"formula": "CoNb4S8", "space_group": "P6_3/mmc", "property": "surface energy and work function", "of": {"face": "(0 0 0 1)", "termination": "half a plane of Co, with 4 S at 1.44 Å beneath it as cut"}, "method": {"name": "r²SCAN on a slab", "program": "dft", "known_error": "In our r²SCAN tests on four faces of Fe and Ni, work functions were 0.25 to 1.0 eV too low, and Fe's mean surface energy matched measurement; other magnets' are untested."}, "notes": ["The slab was started in the crystal's magnetic order, and no other was tried at the face.", "The surface stress is rough: in our test on one face of a metal, it went from 0.8 to 1.9 N/m with the mesh and the thickness.", "The moments are sizes, for each element's outermost atoms, however deep those lie. Each is within a sphere whose radius is about 0.4 of its atom's shortest bond, so a change in that bond at the face changes the value by that alone.", "The cut leaves half of one plane on each side, and a face that ends in a whole plane can have very different values.", "The cut breaks 7.7 Co–S (2.41 Å) and 2.6 Co–Nb (2.99 Å) bonds per nm², for the two new faces together.", "The slab is bare and stoichiometric. A learned potential (PET-OMat) chose its cut and starting positions, from which r²SCAN relaxed it. A reconstruction may have been missed, and no other thickness was tried.", "The remaining notes are on the crystal's structure and ground state.", "Without a U, r²SCAN can turn an insulating sulfide or selenide with moments into a metal, as r²SCAN did GaV₄S₈ in our tests, though most such metals had no gap in HSE06 either.", "r²SCAN can give a metal moments that are too large, or that the real one lacks, and can choose the wrong order."], "values": {"surface_energy_J_per_m2": 0.46, "work_function_eV": 5.0, "tensile_surface_stress_averaged_over_directions_N_per_m": -0.2, "outer_atoms_move_out_from_slab_middle_A": {"Co": -0.33}, "moment_within_spheres_of_topmost_atoms_μB": {"Co": 1.95}, "their_moment_within_spheres_in_the_crystal_μB": {"Co": 2.04}}, "structure": {"cell": {"a": 6.693, "c": 11.975}, "sites": [["Co", "2a", 0, 0, 0], ["Nb", "2b", 0, 0, 0.25], ["Nb", "6h", 0.4929, 0.9858, 0.25], ["S", "4f", "1/3", "2/3", 0.1166], ["S", "12k", 0.1667, 0.3334, 0.621]], "relaxed_in": "r²SCAN", "starting_structure": "a calculated one from the Materials Project", "slab": {"atoms": 52, "thickness_A": 12.0, "surface_cell": {"a": 6.69, "b": 11.59, "gamma": 90.0}}}, "ground_state": {"method": "r²SCAN", "program": "dft", "energy_above_hull_meV_per_atom": 0, "magnetic_order": "antiferromagnetic"}, "notes_on_the_results": {"notes": ["Another cut of this face gives 0.49 J/m², as the mean of its two sides."]}, "run_times": {"this_property": ["The learned potential PET-OMat, first guess at the structure, which DFT may not use (26 atoms): 10 s on 4 vCPUs (AMD EPYC).", "The learned potential PET-OMat, screening and relaxations of candidate slabs, 4 runs: from 77 s (at most 96 atoms, 1 face) to 8.2 min (at most 155 atoms, 9 faces) on 16 vCPUs (AMD EPYC), summing to 12 min.", "r²SCAN relaxation in a fixed cell, 5 runs (spin-polarised, cell with vacuum): from 45 s (26 atoms, 36 k-points, 4 steps) to 12 min (52 atoms, 18 k-points, 13 steps) on 16 vCPUs (AMD EPYC), summing to 28 min.", "r²SCAN single point, 9 runs (spin-polarised): from 41 s (26 atoms, 81 k-points, cell with vacuum) to 8.3 min (52 atoms, 36 k-points, cell with vacuum) on 16 vCPUs (AMD EPYC), summing to 30 min.", "Together these used 19 vCPU-hours.", "These runs were for 5 cuts of its faces together."]}}